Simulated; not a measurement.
{"formula": "Ag4Cl5", "space_group": "P-1", "property": "relaxed structure and formation energy", "method": {"name": "r²SCAN+rVV10", "program": "dft", "known_error": "On compounds with a large volume per atom in our tests, it missed measured formation enthalpies by 0.06 eV per atom and volumes by 1.7% on average. Its competing phases and elements may have used any of our builds. Put on one zero, their energies agreed within 0.13 meV per atom in nine of ten, but about one magnetic run in fifty ended in another state."}, "notes": ["DFT took every step of the relaxation. No distortion of lower symmetry was looked for, except any that an order of spins or orbitals brings, so the crystal may be unstable against one.", "The hull is built from a list of measured and predicted phases of these elements, in the same method. Most of those were relaxed by a learned potential and then loosely by DFT, which in a few left the potential's cell as it was.", "In our tests the cohesive energies of 22 transition metals missed by 0.4 eV per atom on average, and a compound carries its elements' errors in proportion.", "The states at the Fermi level are averaged over about 0.1 eV.", "A label such as Ag1 counts that element's sites, in the structure's order.", "The formation energy is relative to fcc Ag and Cl₂ molecules.", "Our list of phases has no other structure of this formula, so none was compared."], "caution": "Some of these results are doubtful; see the notes after them.", "structure": {"cell": {"a": 3.87, "b": 6.123, "c": 8.535, "alpha": 101.35, "beta": 88.17, "gamma": 101.33}, "sites": [["Ag", "2i", 0.1762, 0.2451, 0.5998], ["Ag", "2i", 0.3699, 0.7111, 0.8934], ["Cl", "1a", 0, 0, 0], ["Cl", "2i", 0.3127, 0.7856, 0.6083], ["Cl", "2i", 0.3008, 0.6209, 0.1881]], "relaxed_in": "r²SCAN+rVV10", "before_relaxation": {"source": "a calculated one from the Alexandria database", "space_group": "P-1", "cell": {"a": 4.101, "b": 6.818, "c": 8.441, "alpha": 94.2, "beta": 100.19, "gamma": 97.26}, "sites": [["Ag", "2i", 0.3144, 0.2246, 0.5824], ["Ag", "2i", 0.3233, 0.7316, 0.9079], ["Cl", "1a", 0, 0, 0], ["Cl", "2i", 0.245, 0.8246, 0.6149], ["Cl", "2i", 0.3642, 0.5627, 0.1757]]}}, "values": {"formation_energy_eV_per_atom": -0.638, "energy_above_hull_meV_per_atom": 26, "cohesive_energy_eV_per_atom": 2.78, "band_gap_eV": 0.0, "states_at_fermi_level_per_eV_per_atom": 0.57, "unenhanced_sommerfeld_coefficient_mJ_per_K2_per_mol_of_atoms": 1.34, "density_g_per_cm3": 5.2, "volume_Å3_per_atom": 21.6, "magnetic_order": "none", "dimensions_of_bonding": 3, "is_polar": false, "nearest_neighbours_Å": {"Ag–Cl": 2.51}, "neighbours": {"Ag1": "6 Cl at 2.59 to 3.23 Å and 1 Ag at 3.21 Å [AgCl₆ octahedron, uneven bonds, angles 78 to 114°]", "Ag2": "6 Cl at 2.51 to 2.97 Å [AgCl₆ octahedron, uneven bonds, angles 84 to 102°]", "Cl1": "4 Ag (2 at 2.51 and 2 at 2.78 Å)", "Cl2": "5 Ag (3 at 2.59 to 2.63 and 2 at 2.98 to 3.23 Å)", "Cl3": "5 Ag at 2.58 to 2.97 Å"}, "lowest_mixture_of_other_formulas": [{"formula": "Ag5Cl6", "space_group": "C2/m", "share_of_atoms": 0.611, "formation_energy_eV_per_atom": -0.666, "structure_is_from": "Alexandria"}, {"formula": "Ag3Cl4", "space_group": "P-1", "share_of_atoms": 0.389, "formation_energy_eV_per_atom": -0.66, "structure_is_by_analogy": true}], "energy_above_that_mixture_meV_per_atom": 26}, "notes_on_the_results": {"notes": ["The crystal's relaxation moved far from the starting structure.", "Through its 6 Cl, Ag1 shares a face with 1 Ag, edges with 6 Ag, and corners with 9 Ag (Ag–Cl–Ag 114 to 161°). Through its 6 Cl, Ag2 shares a face with 1 Ag, edges with 5 Ag, and corners with 9 Ag (Ag–Cl–Ag 114 to 180°).", "Started from a learned potential's guess instead, DFT relaxes the crystal into another form, which isn't clearly lower.", "No lower state came from starting with parallel or opposed spins.", "By the formula's charges, there are holes on its Ag or its anions, which r²SCAN+rVV10 may spread too far. So the real crystal may have moments or a gap, as most other salts with such holes do in our calculations."]}, "run_times": {"relaxation_and_ground_state": ["The learned potential PET-MAD, first guess at the structure, which DFT may not use (9 atoms): 16 s on 4 vCPUs (AMD EPYC).", "r²SCAN+rVV10 single point, 4 runs (9 atoms): from 15 s (112 k-points, light settings) to 28 s (48 k-points, spin-polarised) on 4 vCPUs (Intel Xeon), summing to 79 s.", "r²SCAN+rVV10 single point, 23 runs: from 4 s (9 atoms, 120 k-points, light settings) to 37 s (18 atoms, 56 k-points, spin-polarised, light settings) on 16 vCPUs, summing to 5.2 min.", "r²SCAN+rVV10 relaxation, 10 runs (9 atoms): from 11 s (198 k-points, 6 steps) to 53 s (72 k-points, spin-polarised, 9 steps) on 16 vCPUs, summing to 4.5 min.", "r²SCAN+rVV10 single point with band energies (9 atoms, 240 k-points, bands at 644 k-points): 27 s on 16 vCPUs (Intel Xeon).", "Together these used 2.8 vCPU-hours."]}}